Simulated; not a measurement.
{"material": "amorphous Y₀.₈Si₀.₂O₁.₆ on monolayer MoSe₂", "family": "amorphous insulators on monolayer channels", "design": {"channel": "MoSe2", "host": "Y", "guest": "Si", "share": 0.2, "nitrogen": 0}, "what": "one periodic stack of amorphous Y₀.₈Si₀.₂O₁.₆ and monolayer MoSe₂, with two interfaces", "formula": "Mo12Y36H8O76Se24Si9", "method": "A stack is periodic, with one perfect trigonal prismatic sheet of 12 formula units between the two faces of a film of the insulator. The film was melted and quenched alone by the learned potential PET-MAD, with every mass set to 25 u, and four hydrogens on each face, which extra anions balance (two H₂O in an oxide). Restraints kept it within 21 Å, the anions apart, and each hydrogen on an anion near its face. That potential, with D3's dispersion, laid the sheet on the film and set the stack's height. Then r²SCAN+rVV10 relaxed its atoms for up to about eight steps at Γ, and r²SCAN at one other k-point lined up the sheet and the film's middle by the potentials at their atoms. The insulator's edges are medians over 6 cells of the glass alone, which PET-MAD quenched and r²SCAN relaxed. They are from PBE0 with 1/ε∞ of exact exchange, in one snapshot of PET-MAD's zero-point and 300 K vibrations. The sheet is cut from the 2H crystal, as r²SCAN+rVV10 relaxes that. Its edges are the free sheet's in HSE06, each moved as spin–orbit coupling moves r²SCAN's. The code is our DFT code, but for the crystal, the spin–orbit shifts and the glass's ε∞, which are VASP's.", "check_against_measurements": {"summary": "This method failed its check, against 20 barriers for holes by photoemission on MoS₂ and WS₂ of one or more layers. A change of insulator was 1.31 eV off (root mean square), where 0.5 was allowed and predicting no change gives 1.28. The values were 1.0 eV off, and the worst, one each of TiO₂ and ZnO, 2.5 eV. Three changes of channel on silica were 0.95 eV off, against 0.57. Six conduction edges by internal photoemission were from 0.4 eV too low to 1.4 eV too high. These figures are from before hydrogen was tethered to the anions in the melt. The channel's gap, which the barrier for electrons subtracts, is unchecked, as are the density, the permittivity and the bonds.", "properties": {}}, "caveats": ["The barriers rest on the dipoles of the film's faces, which the potential and the assumed amount of hydrogen set, and the standard errors leave that out. The potential feels no long-range field, and nothing keeps a film unpolarised. So a stack's barriers are for the film's middle, between faces whose own can differ by 2 eV. An insulator that is grown on a sheet may meet it quite differently, and its screening of the sheet's gap isn't included.", "A stack has a gap if r²SCAN gives it over 0.3 eV at its one k-point. The others are averaged in, and the mean is unsound if they are the majority.", "By our own rule, a cell is partly crystallised if its cations' strongest Bragg peak is over half a perfect crystal's. Glassy ones have 0.15 to 0.4 of it, and some lie between.", "The hybrid's gaps of these glasses can miss those of real films by about 2 eV either way. Silica's is 9.9 eV against a measured 8.9 (Afanas'ev and Stesmans, 2000).", "The quick quench leaves defects in some films, such as molecules of water, or silicon with under four anions."], "this_stack": {"electron_barrier_ev": 2.714, "hole_barrier_ev": 1.758, "r2scan_gap_at_one_k_point_ev": 1.924}, "mean_of_all_stacks": {"electron_barrier_ev": 2.972, "hole_barrier_ev": 1.5, "percent_with_a_gap": 100.0}, "partly_crystallised": false, "strongest_bragg_peak_of_the_cations": 0.229, "closest_pair_across_without_hydrogen": {"atoms": "Se–O", "angstrom": 2.78}, "hydrogens_on_no_anion": 0, "oxygens_with_two_or_more_hydrogens": 0, "silicons_with_under_four_anions": 0, "quench_ps": 14.4, "structure_from_learned_potential": {"lattice_angstrom": [[11.46, 0.0, 0.0], [-5.73, 9.924, 0.0], [0.0, 0.0, 27.024]], "sites_fractional": [["Mo", 0.1691, 0.6638, 0.0709], ["Se", 0.8376, 0.3316, 0.0098], ["Se", 0.8364, 0.331, 0.1329], ["Mo", 0.3364, 0.9976, 0.0709], ["Se", 0.0029, 0.6646, 0.0099], ["Se", 0.0032, 0.6644, 0.1322], ["Mo", 0.1722, 0.1652, 0.0714], ["Se", 0.8375, 0.8315, 0.0098], ["Se", 0.8369, 0.8315, 0.1322], ["Mo", 0.3371, 0.4982, 0.0712], ["Se", 0.0054, 0.1655, 0.0108], ["Se", 0.0042, 0.1648, 0.1323], ["Mo", 0.5038, 0.8313, 0.0709], ["Se", 0.17, 0.4975, 0.0099], ["Se", 0.1704, 0.4987, 0.1325], ["Mo", 0.5039, 0.3332, 0.0707], ["Se", 0.1705, 0.9982, 0.0099], ["Se", 0.1709, 0.998, 0.1325], ["Mo", 0.6704, 0.6648, 0.0711], ["Se", 0.337, 0.3319, 0.0098], ["Se", 0.3378, 0.3326, 0.1324], ["Mo", 0.8372, 0.9978, 0.071], ["Se", 0.5035, 0.6646, 0.0098], ["Se", 0.5038, 0.6654, 0.1323], ["Mo", 0.6713, 0.165, 0.071], ["Se", 0.3366, 0.831, 0.0097], ["Se", 0.3358, 0.8297, 0.1316], ["Mo", 0.8367, 0.4979, 0.0713], ["Se", 0.5039, 0.165, 0.0098], ["Se", 0.5039, 0.1668, 0.1309], ["Mo", 0.004, 0.8315, 0.0712], ["Se", 0.671, 0.4989, 0.0098], ["Se", 0.6702, 0.4986, 0.1322], ["Mo", 0.0037, 0.3321, 0.0715], ["Se", 0.6708, 0.9982, 0.0096], ["Se", 0.6709, 0.9979, 0.1319], ["O", 0.7324, 0.1759, 0.3737], ["Y", 0.1175, 0.8613, 0.3262], ["O", 0.2575, 0.725, 0.6838], ["Y", 0.5707, 0.4811, 0.4246], ["Y", 0.4441, 0.5774, 0.3318], ["Si", 0.8248, 0.065, 0.7192], ["Si", 0.9561, 0.6314, 0.7402], ["Y", 0.0017, 0.1734, 0.8251], ["O", 0.4265, 0.9943, 0.3376], ["Y", 0.5732, 0.078, 0.7601], ["O", 0.2079, 0.0816, 0.2951], ["O", 0.9223, 0.785, 0.5001], ["Y", 0.5911, 0.3782, 0.757], ["O", 0.0534, 0.8038, 0.6002], ["O", 0.3826, 0.4841, 0.406], ["O", 0.6544, 0.3861, 0.3635], ["Y", 0.8269, 0.5893, 0.3524], ["O", 0.1632, 0.9917, 0.7045], ["O", 0.0259, 0.5377, 0.7197], ["O", 0.9121, 0.478, 0.2949], ["O", 0.4507, 0.2524, 0.4225], ["O", 0.0709, 0.7523, 0.7702], ["Y", 0.2671, 0.423, 0.7369], ["O", 0.5288, 0.8062, 0.464], ["O", 0.5919, 0.758, 0.7922], ["Y", 0.6757, 0.2776, 0.43], ["O", 0.8238, 0.1182, 0.7756], ["O", 0.7572, 0.9596, 0.4013], ["Y", 0.6237, 0.0101, 0.5089], ["O", 0.2214, 0.7095, 0.4781], ["O", 0.6961, 0.2698, 0.7156], ["Y", 0.6744, 0.1635, 0.646], ["O", 0.6273, 0.2335, 0.2763], ["Y", 0.1972, 0.7383, 0.5568], ["O", 0.689, 0.2603, 0.8117], ["Y", 0.0534, 0.7292, 0.4539], ["O", 0.6215, 0.3499, 0.5129], ["O", 0.5478, 0.2575, 0.6127], ["O", 0.6677, 0.6531, 0.3729], ["O", 0.4602, 0.6389, 0.71], ["O", 0.0879, 0.066, 0.7909], ["O", 0.5055, 0.0959, 0.54], ["Y", 0.515, 0.6673, 0.5427], ["O", 0.3411, 0.4932, 0.5049], ["O", 0.8076, 0.5328, 0.4387], ["O", 0.0168, 0.3415, 0.3494], ["Y", 0.6251, 0.5664, 0.6511], ["O", 0.2489, 0.4853, 0.2929], ["Y", 0.7925, 0.569, 0.5216], ["Y", 0.4667, 0.2205, 0.3314], ["O", 0.6693, 0.9969, 0.6006], ["O", 0.6682, 0.9739, 0.7047], ["O", 0.1937, 0.7532, 0.2843], ["Y", 0.4802, 0.817, 0.6565], ["O", 0.7566, 0.2708, 0.572], ["Si", 0.0602, 0.009, 0.4182], ["O", 0.939, 0.8769, 0.3917], ["O", 0.5781, 0.8191, 0.3124], ["O", 0.4825, 0.5067, 0.593], ["O", 0.9075, 0.1006, 0.3024], ["O", 0.507, 0.9992, 0.2254], ["O", 0.3444, 0.6948, 0.367], ["O", 0.912, 0.0006, 0.6], ["O", 0.4835, 0.376, 0.6907], ["Y", 0.1321, 0.5657, 0.3289], ["Y", 0.9661, 0.361, 0.5231], ["Y", 0.9151, 0.1838, 0.4102], ["O", 0.0453, 0.6783, 0.375], ["O", 0.9286, 0.1641, 0.8945], ["Y", 0.2995, 0.3414, 0.5645], ["O", 0.459, 0.0046, 0.6765], ["Si", 0.7518, 0.9164, 0.5906], ["Y", 0.0484, 0.1992, 0.6384], ["O", 0.453, 0.4836, 0.7836], ["Y", 0.0698, 0.9751, 0.5469], ["O", 0.8034, 0.584, 0.6062], ["O", 0.4288, 0.1454, 0.7516], ["O", 0.9877, 0.5658, 0.5229], ["Y", 0.7732, 0.8208, 0.4555], ["O", 0.5282, 0.0537, 0.4452], ["O", 0.2619, 0.19, 0.508], ["Y", 0.3595, 0.0775, 0.4751], ["O", 0.3929, 0.752, 0.5816], ["Si", 0.6063, 0.2505, 0.5583], ["O", 0.7989, 0.2017, 0.4763], ["Si", 0.9548, 0.6675, 0.6289], ["Si", 0.0927, 0.0649, 0.7321], ["Si", 0.55, 0.6275, 0.7553], ["O", 0.9999, 0.038, 0.4687], ["Y", 0.3675, 0.168, 0.6682], ["Y", 0.2591, 0.8858, 0.7361], ["Y", 0.1577, 0.266, 0.3132], ["O", 0.0775, 0.3535, 0.4568], ["O", 0.3845, 0.354, 0.3194], ["O", 0.0459, 0.5861, 0.6262], ["Y", 0.4108, 0.8558, 0.2821], ["O", 0.9259, 0.681, 0.6873], ["O", 0.1111, 0.1536, 0.3882], ["O", 0.8299, 0.5118, 0.7686], ["O", 0.1783, 0.9688, 0.4196], ["O", 0.4131, 0.8778, 0.7842], ["O", 0.2035, 0.9097, 0.5195], ["O", 0.6591, 0.7721, 0.619], ["O", 0.1686, 0.4564, 0.6706], ["O", 0.7243, 0.8832, 0.5312], ["O", 0.8815, 0.2013, 0.6841], ["O", 0.0909, 0.3154, 0.5725], ["O", 0.9346, 0.0146, 0.7114], ["O", 0.6724, 0.6134, 0.733], ["Si", 0.1326, 0.5746, 0.6733], ["Y", 0.3329, 0.6316, 0.4448], ["Y", 0.2373, 0.3088, 0.449], ["O", 0.1776, 0.2196, 0.709], ["O", 0.9082, 0.7713, 0.3029], ["Y", 0.8851, 0.3458, 0.7585], ["Y", 0.5514, 0.9333, 0.3874], ["O", 0.6395, 0.6197, 0.4895], ["O", 0.0866, 0.359, 0.7841], ["O", 0.2105, 0.1582, 0.612], ["Y", 0.8217, 0.2429, 0.3033], ["Y", 0.7992, 0.8833, 0.3278], ["H", 0.5816, 0.1537, 0.2546], ["H", 0.9051, 0.5135, 0.2634], ["H", 0.2167, 0.0774, 0.2597], ["H", 0.4881, 0.0298, 0.1951], ["H", 0.6943, 0.2584, 0.8472], ["H", 0.9142, 0.1598, 0.9295], ["H", 0.6322, 0.7555, 0.8229], ["H", 0.4397, 0.8124, 0.7926]]}, "structure_after_r2scan": {"lattice_angstrom": [[11.46, 0.0, 0.0], [-5.73, 9.924, 0.0], [0.0, 0.0, 27.024]], "sites_fractional": [["Mo", 0.1699, 0.669, 0.0928], ["Se", 0.8395, 0.3384, 0.0323], ["Se", 0.8389, 0.337, 0.1554], ["Mo", 0.3386, 0.0041, 0.0931], ["Se", 0.0037, 0.6707, 0.032], ["Se", 0.0052, 0.6704, 0.1554], ["Mo", 0.1731, 0.1718, 0.0936], ["Se", 0.8392, 0.8374, 0.0322], ["Se", 0.8392, 0.8389, 0.1556], ["Mo", 0.3381, 0.5049, 0.0939], ["Se", 0.0066, 0.1719, 0.0322], ["Se", 0.0063, 0.1714, 0.1553], ["Mo", 0.5065, 0.8386, 0.0933], ["Se", 0.1719, 0.5035, 0.0317], ["Se", 0.1716, 0.505, 0.1555], ["Mo", 0.5053, 0.3406, 0.0929], ["Se", 0.1716, 0.0042, 0.0323], ["Se", 0.1731, 0.0047, 0.1551], ["Mo", 0.6728, 0.6719, 0.094], ["Se", 0.3381, 0.339, 0.0319], ["Se", 0.3389, 0.3388, 0.1554], ["Mo", 0.8399, 0.0047, 0.0932], ["Se", 0.5059, 0.6711, 0.0325], ["Se", 0.5055, 0.6723, 0.1555], ["Mo", 0.6729, 0.171, 0.0933], ["Se", 0.3385, 0.8371, 0.0317], ["Se", 0.336, 0.8335, 0.1535], ["Mo", 0.8381, 0.5044, 0.0939], ["Se", 0.5058, 0.1721, 0.0318], ["Se", 0.5063, 0.1756, 0.153], ["Mo", 0.0052, 0.8375, 0.094], ["Se", 0.673, 0.5063, 0.032], ["Se", 0.6717, 0.505, 0.1555], ["Mo", 0.0063, 0.3384, 0.0937], ["Se", 0.6731, 0.0048, 0.0316], ["Se", 0.6742, 0.0047, 0.1545], ["O", 0.7341, 0.1724, 0.3684], ["Y", 0.1083, 0.8521, 0.3193], ["O", 0.2591, 0.728, 0.6758], ["Y", 0.5676, 0.4783, 0.4199], ["Y", 0.4389, 0.5676, 0.3239], ["Si", 0.8265, 0.0668, 0.7128], ["Si", 0.9593, 0.6337, 0.7335], ["Y", 0.0036, 0.1757, 0.8202], ["O", 0.418, 0.9835, 0.3354], ["Y", 0.5751, 0.0794, 0.7528], ["O", 0.2022, 0.0728, 0.2897], ["O", 0.9226, 0.7818, 0.4924], ["Y", 0.5925, 0.379, 0.7504], ["O", 0.0554, 0.8042, 0.5928], ["O", 0.3823, 0.4824, 0.3979], ["O", 0.6441, 0.3787, 0.3607], ["Y", 0.8209, 0.5815, 0.347], ["O", 0.165, 0.9947, 0.6985], ["O", 0.0296, 0.5402, 0.7132], ["O", 0.9031, 0.4683, 0.2897], ["O", 0.4262, 0.2502, 0.416], ["O", 0.0739, 0.7552, 0.7634], ["Y", 0.2658, 0.4249, 0.7307], ["O", 0.53, 0.8086, 0.4557], ["O", 0.5905, 0.7573, 0.7857], ["Y", 0.684, 0.2799, 0.4247], ["O", 0.8255, 0.119, 0.7694], ["O", 0.7607, 0.957, 0.3932], ["Y", 0.6245, 0.011, 0.5036], ["O", 0.2226, 0.7042, 0.4715], ["O", 0.6971, 0.2712, 0.7083], ["Y", 0.6755, 0.1658, 0.6387], ["O", 0.6195, 0.2255, 0.2758], ["Y", 0.1993, 0.7375, 0.5496], ["O", 0.6908, 0.2615, 0.8046], ["Y", 0.0551, 0.7263, 0.4473], ["O", 0.6165, 0.3457, 0.5043], ["O", 0.548, 0.2616, 0.6051], ["O", 0.6677, 0.6489, 0.3679], ["O", 0.4601, 0.6412, 0.7034], ["O", 0.0891, 0.0705, 0.7846], ["O", 0.5024, 0.0934, 0.5343], ["Y", 0.5159, 0.6662, 0.5358], ["O", 0.3476, 0.4894, 0.496], ["O", 0.808, 0.5262, 0.4328], ["O", 0.0129, 0.3321, 0.3415], ["Y", 0.6259, 0.5655, 0.6441], ["O", 0.2432, 0.4791, 0.285], ["Y", 0.7938, 0.567, 0.5148], ["Y", 0.4547, 0.2121, 0.329], ["O", 0.6736, 0.9996, 0.5936], ["O", 0.67, 0.9759, 0.6981], ["O", 0.183, 0.7421, 0.2779], ["Y", 0.4827, 0.8189, 0.6491], ["O", 0.7547, 0.2712, 0.5636], ["Si", 0.0588, 0.0043, 0.4096], ["O", 0.9398, 0.8715, 0.3827], ["O", 0.5747, 0.8101, 0.3083], ["O", 0.4813, 0.507, 0.5866], ["O", 0.9003, 0.0915, 0.2938], ["O", 0.5067, 0.9936, 0.2308], ["O", 0.3344, 0.6831, 0.3582], ["O", 0.9138, 0.9999, 0.5924], ["O", 0.4868, 0.3763, 0.6841], ["Y", 0.1231, 0.555, 0.3224], ["Y", 0.9711, 0.3606, 0.5155], ["Y", 0.918, 0.1795, 0.4039], ["O", 0.0402, 0.6714, 0.3686], ["O", 0.9574, 0.182, 0.8931], ["Y", 0.2998, 0.3401, 0.5572], ["O", 0.4628, 0.008, 0.6689], ["Si", 0.7533, 0.9161, 0.5836], ["Y", 0.0496, 0.1981, 0.6315], ["O", 0.4526, 0.4836, 0.7761], ["Y", 0.0696, 0.9732, 0.5386], ["O", 0.8053, 0.5848, 0.5993], ["O", 0.4302, 0.1454, 0.7447], ["O", 0.9893, 0.5647, 0.5161], ["Y", 0.7738, 0.8189, 0.4482], ["O", 0.5329, 0.0611, 0.4395], ["O", 0.2548, 0.1819, 0.5021], ["Y", 0.3581, 0.0765, 0.4682], ["O", 0.3968, 0.7547, 0.5737], ["Si", 0.6036, 0.2497, 0.5509], ["O", 0.8025, 0.1989, 0.47], ["Si", 0.957, 0.6686, 0.6219], ["Si", 0.094, 0.0678, 0.7258], ["Si", 0.55, 0.6282, 0.7482], ["O", 0.996, 0.0322, 0.4597], ["Y", 0.3691, 0.1697, 0.6614], ["Y", 0.2617, 0.8882, 0.7287], ["Y", 0.1521, 0.2593, 0.3038], ["O", 0.0812, 0.3503, 0.4494], ["O", 0.3774, 0.3466, 0.3115], ["O", 0.0461, 0.5855, 0.6192], ["Y", 0.3981, 0.835, 0.2835], ["O", 0.9299, 0.6831, 0.6803], ["O", 0.1087, 0.1487, 0.3797], ["O", 0.832, 0.5133, 0.7612], ["O", 0.1774, 0.9656, 0.4126], ["O", 0.4142, 0.8785, 0.7763], ["O", 0.202, 0.9051, 0.5109], ["O", 0.6596, 0.7727, 0.6123], ["O", 0.171, 0.4587, 0.6636], ["O", 0.7241, 0.8822, 0.5241], ["O", 0.8836, 0.2033, 0.6778], ["O", 0.0929, 0.3153, 0.5657], ["O", 0.936, 0.0159, 0.7045], ["O", 0.673, 0.6154, 0.7257], ["Si", 0.1346, 0.5765, 0.6662], ["Y", 0.3338, 0.6286, 0.4367], ["Y", 0.2426, 0.3025, 0.4403], ["O", 0.1784, 0.222, 0.7023], ["O", 0.8995, 0.7589, 0.2953], ["Y", 0.8863, 0.3471, 0.7511], ["Y", 0.5598, 0.9399, 0.3827], ["O", 0.642, 0.6192, 0.4837], ["O", 0.0854, 0.3581, 0.7777], ["O", 0.2129, 0.1605, 0.6059], ["Y", 0.8176, 0.2344, 0.2965], ["Y", 0.7947, 0.875, 0.3201], ["H", 0.578, 0.1385, 0.2581], ["H", 0.8984, 0.5071, 0.2586], ["H", 0.2115, 0.0687, 0.2542], ["H", 0.4522, 0.0267, 0.2153], ["H", 0.6945, 0.2613, 0.8401], ["H", 0.9496, 0.1794, 0.9284], ["H", 0.631, 0.7545, 0.8165], ["H", 0.4428, 0.8142, 0.7841]]}, "definitions": "The barrier for holes is the channel's valence edge less the insulator's, and that for electrons is the insulator's conduction edge less the channel's. By our own rule, the glass's valence edge passes over one filled level for every 20 anions, which in oxides usually puts it 0.2 to 0.7 eV under the highest, and with nitrogen can put it further. Its conduction edge passes over up to as many empty levels that are spread over fewer than ten atoms.", "run_times": ["r²SCAN and HSE06 on the channel in our DFT code, 2 runs (3 to 12 atoms): 10 to 58 s each on 16 vCPUs (AMD EPYC).", "melt, quench and vibrations of the glass with PET-MAD, 6 runs (104 atoms): 2,905 to 3,006 s each on 4 vCPUs (AMD EPYC).", "r²SCAN relaxation of the glass in our DFT code, 6 runs (104 atoms): 149 to 583 s each on 16 vCPUs (AMD EPYC, Intel Xeon).", "levels of the glass in our DFT code, once with HSE06 and twice with dielectric-dependent PBE0, 6 runs (104 atoms): 224 to 432 s each on 16 vCPUs (AMD EPYC, Intel Xeon).", "melt and quench of the film with PET-MAD, 16 runs (129 atoms): 1,687 to 2,812 s each on 4 vCPUs (AMD EPYC).", "relaxation of the sheet on the film with PET-MAD and D3, 16 runs (165 atoms): 258 to 658 s each on 4 vCPUs (AMD EPYC, Intel Xeon).", "r²SCAN+rVV10 relaxation of the stack in our DFT code, 16 runs (165 atoms): 58 to 245 s each on 16 vCPUs (AMD EPYC, Intel Xeon)."]}